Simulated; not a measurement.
{"formula": "SrZn2As2", "space_group": "P-3m1", "property": "point defect", "of": {"defect": "interstitial H"}, "method": {"name": "DD-RSH-CAM supercell at one k-point, with the atoms held where r²SCAN left them after a search in PBEsol, and corrected for its size", "program": "VASP 6.6.1, with our DFT code for the band gap and the permittivities, and pydefect 0.10.1 for the correction", "known_error": "Hydrogen's levels were 0.13 eV from measured ones on average in eight semiconductors."}, "notes": ["Charges from +1 to −1 were calculated, in a supercell of 50 atoms whose images lie 10.3 Å apart. There, at one mean-value k-point, away from Γ, VASP relaxed ten defect structures with PBEsol, and then, with r²SCAN, the best at each charge that the defect held. A relaxation stops, often at its first step in the second functional, once it is predicted to gain under 4 meV more in the first or 8 meV in the second, and that gain is counted. One that runs out of steps may have up to 50 meV left. The size correction (after Kumagai and Oba) uses a static permittivity of 17 to 20 by axis.", "VASP then ran DD-RSH-CAM on four of the defect's structures and on the perfect cell, with the atoms held. Those are the states that were stable in r²SCAN or might become so, and the hybrid hasn't tested any other charge. The valence-band top is the perfect cell's highest level, moved by r²SCAN's step from its k-point to the true top, and the gap of 1.3 eV is DD-RSH-CAM's by our DFT code. DD-RSH-CAM's share of exact exchange falls from 100% at short range to 9% at long range, which is the inverse of the crystal's electronic permittivity, and is half way between at 0.4 Å.", "Only its likeliest places were calculated, so a lower one may have been missed. Only the nearest neighbours are listed, so longer bonds may be left out."], "caution": "The crystal's structure or ground state is in some doubt; see the notes after the results.", "values": {"host_band_gap_eV": 1.32, "stable_charges": [1, -1], "transition_levels": [{"charges": "+1/-1", "above_valence_band_eV": 0.56, "below_conduction_band_eV": 0.76}]}, "structure": {"cell": {"a": 4.214, "c": 7.271}, "sites": [["Sr", "1a", 0, 0, 0], ["Zn", "2d", "1/3", "2/3", 0.3713], ["As", "2d", "1/3", "2/3", 0.7278]], "relaxed_in": "r²SCAN", "starting_structure": "a calculated one from the Materials Project"}, "ground_state": {"method": "r²SCAN", "program": "our DFT code", "energy_above_hull_meV_per_atom": 0, "magnetic_order": "none"}, "notes_on_the_results": {"notes": ["As the Fermi level rises through the gap, the defect's charge goes from +1 to −1. (+1/−1) lies 0.56 eV above the valence-band top and 0.76 eV below the conduction-band bottom. It takes more than one electron at once (negative U), and there the charge 0 lies 0.37 eV higher.", "Counting from the valence-band top, the study from r²SCAN's energies, in HSE06's gap of 1.1 eV, has (+1/−1) at 0.41 eV. That puts (+1/−1) 0.73 eV below HSE06's conduction-band bottom.", "At a charge of +1, it has 1 As at 1.58 Å. At a charge of −1, it has 1 Zn at 1.80 Å and 3 Sr at 2.32 to 2.38 Å.", "The remaining notes are on the crystal's structure and ground state.", "Learned potentials relaxed some other structures of this formula and put them higher, and DFT didn't calculate them, so one may still be lower.", "At its size, the gap in r²SCAN is typically 20 to 40% too narrow, by our tests, and can be under half the real one."]}, "run_times": {"this_property": ["Our DFT code, r²SCAN DFPT permittivity and Born charges with their ground state (5 atoms, 375 k-points, further k-points of its own for the field's response): 34 s on 16 vCPUs (AMD EPYC).", "Our DFT code, RPA@r²SCAN dielectric matrix at one q-point with its ground state (5 atoms, 9 k-points, 1,004 empty bands, 150 eV screening cutoff): 9 s on 16 vCPUs (Intel Xeon).", "Our DFT code, DD-RSH-CAM single point (5 atoms, 196 k-points): 31 s on 16 vCPUs (Intel Xeon).", "Our DFT code, DD-RSH-CAM's screened stand-in single point with band energies (5 atoms, 196 k-points, bands at 2 k-points): 36 s on 16 vCPUs (Intel Xeon).", "Our DFT code, r²SCAN single point (5 atoms, 144 k-points): 5 s on 4 vCPUs (Intel Xeon 6975P-C).", "Our DFT code, HSE06 single point with band energies (5 atoms, 196 k-points, bands at 2 k-points): 94 s on 16 vCPUs (AMD EPYC 7R43).", "Our DFT code, r²SCAN single point with band energies (5 atoms, 196 k-points, bands at 4 k-points): 3 s on 4 vCPUs (Intel Xeon 6975P-C).", "Our DFT code, r²SCAN DFPT Γ-point phonons, permittivity and Born charges with their ground state (5 atoms, 375 k-points, further k-points of its own for the field's response): 43 s on 16 vCPUs (AMD EPYC).", "pydefect, finite-size charge corrections, 16 runs: 2 to 4 s each on 4 vCPUs, summing to 50 s.", "Its runs, timed or not, include those on the perfect crystal, and the semilocal search for the defect's structures."]}}